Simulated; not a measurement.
{"material": "amorphous SiO₂/largely crystalline HfO₂ with an oxide layer of 75% Ba and 25% Y", "family": "dipole layers between amorphous silica and largely crystalline hafnia", "design": {"dopant": "Ba", "codopant": "Y", "share": 25}, "added_cations_1e14_per_cm2": {"Ba": 5.44, "Y": 1.81}, "method": "Learned potentials made this structure. NEP89 quenched the two films, and PET-MAD relaxed them, and then, with every mass set to 25 u, melted the middle of the stack at 5000 K, held it at 3200 K for 4.5 ps, cooled it to 1400 K in 9 ps and then to 100 K, and relaxed it. r²SCAN at 500 eV (PAW, Γ point, dipole correction) then relaxed it for up to 12 steps, towards 0.12 eV/Å. Atoms tagged 0 stayed where the potentials put them, and those tagged 2 moved as one body. The undoped stacks' and crystalline oxides' values were calculated beforehand in the DFT code, with the same PAW files. A threshold shift is the vacuum step of a blank, which is the same stack with a layer of HfO₂, less this stack's.", "check_against_measurements": "This method missed its check: for six elements, differences between mean shifts were 0.32 V off, where 0.25 was allowed and predicting no change gives 0.44. That supports a large change's direction, and not its size. The other quantities are unchecked. No measured shift was compared for Ba. Measured with Y alone, in other stacks: −0.14 V for 0.1 nm of its oxide, and −0.22 V for 0.7 nm (Zheng et al., IEEE Transactions on Electron Devices, 2022).", "limits": "There is no silicon channel, gate metal or fixed charge, and the layer was put at the interface by hand. The potentials have no explicit long-range electrostatics. PET-MAD's energies favour large dipoles more than r²SCAN's do, so it probably exaggerates differences between layers. The slab's free faces can set its gap. The melt's height is fixed by an assumed volume for each oxide, which the added thickness mostly repeats.", "note": "This is one small glass. Its step scatters from glass to glass by 0.6 to 1.2 V, depending on the layer, so only the mean of many is a prediction. A state's shares are as the DFT code divides it among the atoms, and another division would give other shares.", "zero_of_the_shifts": "The blank only adds HfO₂ to HfO₂, which should shift nothing, yet its vacuum step lies 0.26 ± 0.05 V from that of the stack with no layer, for an unknown cause. So the zero of these shifts is unsure by about that much, and those from the blank were mostly more negative than the measured ones.", "threshold_shift_of_all_cells_V": {"mean": -1.22, "standard_error": 0.086, "cells": 128, "mean_from_the_stack_with_no_layer": -0.955}, "r2SCAN": {"vacuum_step_hafnia_less_silica_eV": 0.035, "slab_gap_eV": 3.282, "highest_filled_state_shares": {"O": 0.92, "Si": 0.03, "Hf": 0.0, "Ba": 0.05, "Y": 0.01}, "lowest_empty_state_shares": {"O": 0.46, "Si": 0.04, "Hf": 0.02, "Ba": 0.45, "Y": 0.03}, "threshold_shift_V": -1.712, "largest_force_left_eV_per_angstrom": 0.052, "dopants": {"Ba": {"effective_coordination_number": 5.4, "oxygen_bond_angstrom": 2.678, "share_of_its_oxygens_on_Si": 0.5, "share_of_its_oxygens_on_Hf": 0.5}, "Y": {"effective_coordination_number": 4.86, "oxygen_bond_angstrom": 2.24, "share_of_its_oxygens_on_Si": 0.2, "share_of_its_oxygens_on_Hf": 0.8}}, "Si_O_Si_bridges": 44, "oxygens_on_one_Si": 8, "O_O_bonds": 0}, "structure_from_the_learned_potentials": {"cell_angstrom": [10.5, 10.5, 30.0], "elements": "O O O O Si O O Si Si Si O O Si O O O O Si Si O O O O O Si Si O Si O O O O O Si Si Si O Si Si Si Si O O O O O O Si O O O O O O O O O O Si Si Si O O Si O O Si O O O Si O O O Hf O O Hf O O O Hf O O Hf O Hf Hf O O O O Hf Hf Hf O O O Hf Hf O O O O O O O Hf Hf Hf Hf O O Hf Hf O O O O Hf O O Hf Hf O Hf O Hf O O O Hf O O O O O O Hf O O O O O Ba Ba Ba O Y Ba O O Ba Ba O O Y O O O O", "tags": "01001011111001110110111010011010100000000111001001101010000100000110111021211212122221222112111221122222221111111222111112112112121212122222121111111111111111111", "positions_angstrom": [[6.782, 2.084, 7.626], [9.928, 8.43, 10.638], [2.41, 1.189, 8.423], [6.141, 0.869, 5.386], [1.399, 7.13, 13.432], [6.708, 7.78, 6.654], [5.216, 7.453, 12.25], [9.925, 2.185, 10.964], [10.224, 4.889, 9.887], [6.811, 0.579, 13.734], [2.023, 3.185, 12.864], [4.824, 8.987, 5.507], [7.979, 6.825, 7.072], [5.814, 4.841, 12.392], [4.797, 5.879, 10.179], [9.166, 6.003, 10.484], [10.348, 5.186, 8.308], [1.759, 0.307, 10.54], [8.687, 7.518, 10.048], [9.706, 1.882, 8.028], [3.252, 0.922, 10.785], [7.592, 7.374, 13.544], [9.427, 3.509, 10.142], [5.014, 4.557, 7.823], [6.725, 8.138, 12.444], [10.426, 5.354, 6.692], [1.465, 5.712, 6.24], [1.808, 4.642, 12.287], [1.942, 9.481, 9.569], [2.702, 5.34, 8.518], [0.878, 1.667, 10.371], [10.083, 3.88, 6.136], [9.776, 2.527, 12.483], [9.359, 0.531, 8.862], [7.016, 2.098, 6.013], [4.957, 0.007, 6.114], [5.346, 5.989, 5.564], [6.513, 0.741, 8.483], [1.21, 9.049, 8.146], [5.143, 7.518, 6.174], [9.977, 2.309, 6.482], [7.384, 7.941, 10.889], [0.056, 8.193, 13.379], [1.063, 4.804, 10.802], [9.336, 6.486, 6.197], [7.905, 10.429, 8.501], [1.06, 10.154, 11.881], [2.366, 6.455, 7.391], [0.948, 1.643, 6.147], [6.548, 9.748, 12.748], [5.413, 1.329, 9.599], [7.331, 5.355, 7.262], [1.785, 7.609, 11.875], [8.602, 1.874, 5.673], [3.802, 3.338, 9.722], [1.222, 7.476, 7.936], [6.362, 3.542, 5.613], [3.753, 7.246, 7.037], [2.174, 0.802, 6.827], [4.795, 5.938, 11.844], [5.979, 4.816, 6.542], [10.334, 9.829, 8.422], [5.356, 10.391, 7.712], [4.13, 4.898, 9.139], [1.809, 9.721, 6.799], [3.284, 5.397, 12.226], [3.793, 1.721, 9.457], [3.577, 0.885, 6.006], [9.057, 0.915, 10.406], [6.339, 0.024, 17.316], [0.5, 8.614, 11.83], [8.545, 7.534, 8.392], [7.67, 5.559, 22.787], [0.574, 4.328, 18.914], [2.418, 6.678, 23.084], [9.391, 4.36, 20.872], [8.1, 4.365, 18.666], [9.42, 1.427, 23.085], [9.427, 7.153, 20.904], [7.668, 8.086, 22.595], [5.887, 6.852, 20.95], [4.168, 4.095, 24.184], [4.16, 2.838, 22.601], [5.918, 8.051, 24.547], [2.418, 1.43, 23.085], [2.593, 9.275, 20.449], [5.92, 6.677, 23.079], [4.168, 9.344, 24.182], [2.421, 5.244, 24.614], [5.662, 9.098, 19.873], [2.398, 1.696, 20.97], [0.665, 8.085, 22.598], [7.487, 8.023, 20.428], [1.276, 3.33, 17.158], [4.108, 2.801, 20.323], [5.922, 5.243, 24.608], [0.666, 2.836, 22.603], [5.948, 1.592, 20.975], [6.182, 0.42, 19.252], [5.919, 1.428, 23.084], [9.419, 2.8, 24.556], [2.416, 8.052, 24.553], [5.918, 10.492, 24.611], [2.42, 10.494, 24.612], [4.168, 0.313, 22.792], [7.668, 2.835, 22.6], [2.173, 1.562, 16.448], [9.471, 5.662, 19.352], [7.651, 3.235, 20.456], [0.806, 2.954, 20.55], [1.226, 10.454, 17.482], [2.049, 5.224, 17.024], [9.654, 0.519, 17.197], [0.668, 9.34, 24.183], [7.669, 9.34, 24.181], [9.419, 10.49, 24.612], [3.654, 3.939, 18.64], [7.712, 1.826, 18.949], [0.749, 6.91, 18.898], [9.415, 0.653, 19.196], [3.71, 6.96, 18.703], [7.669, 0.31, 22.794], [2.384, 5.438, 19.201], [4.074, 8.024, 20.441], [9.418, 8.049, 24.55], [0.911, 8.228, 20.481], [0.33, 9.696, 19.236], [7.67, 4.093, 24.18], [0.584, 8.931, 16.409], [9.418, 5.243, 24.61], [10.329, 3.251, 15.955], [0.669, 4.092, 24.187], [2.383, 6.767, 20.953], [5.918, 2.803, 24.552], [2.425, 4.179, 20.78], [0.669, 0.309, 22.792], [0.671, 5.558, 22.794], [2.417, 2.802, 24.557], [9.421, 6.676, 23.081], [4.16, 8.088, 22.598], [9.531, 1.727, 20.927], [4.168, 5.561, 22.793], [5.847, 4.029, 20.318], [7.963, 7.039, 18.77], [8.546, 8.685, 15.786], [5.838, 5.461, 18.289], [0.48, 1.312, 14.169], [5.431, 0.784, 14.675], [2.163, 7.476, 16.736], [8.251, 4.684, 12.84], [8.065, 9.857, 19.876], [6.965, 2.021, 13.026], [7.975, 2.217, 16.359], [4.572, 2.597, 12.622], [0.737, 1.853, 18.736], [4.489, 1.414, 18.764], [4.381, 0.555, 16.607], [8.153, 0.308, 14.623], [2.393, 7.362, 14.624], [0.878, 5.583, 13.297], [3.018, 9.511, 17.255]]}, "structure_after_r2SCAN": {"cell_angstrom": [10.5, 10.5, 30.0], "elements": "O O O O Si O O Si Si Si O O Si O O O O Si Si O O O O O Si Si O Si O O O O O Si Si Si O Si Si Si Si O O O O O O Si O O O O O O O O O O Si Si Si O O Si O O Si O O O Si O O O Hf O O Hf O O O Hf O O Hf O Hf Hf O O O O Hf Hf Hf O O O Hf Hf O O O O O O O Hf Hf Hf Hf O O Hf Hf O O O O Hf O O Hf Hf O Hf O Hf O O O Hf O O O O O O Hf O O O O O Ba Ba Ba O Y Ba O O Ba Ba O O Y O O O O", "tags": "01001011111001110110111010011010100000000111001001101010000100000110111021211212122221222112111221122222221111111222111112112112121212122222121111111111111111111", "positions_angstrom": [[6.782, 2.084, 7.626], [9.903, 8.386, 10.648], [2.41, 1.189, 8.423], [6.141, 0.869, 5.386], [1.428, 6.969, 13.357], [6.708, 7.78, 6.654], [5.202, 7.297, 12.304], [9.934, 2.126, 10.977], [10.222, 4.825, 9.875], [6.914, 0.397, 13.662], [2.029, 3.038, 12.794], [4.824, 8.987, 5.507], [7.979, 6.825, 7.072], [5.737, 4.67, 12.439], [4.831, 5.818, 10.206], [9.177, 5.944, 10.468], [10.348, 5.186, 8.308], [1.776, 0.256, 10.532], [8.683, 7.454, 10.049], [9.706, 1.882, 8.028], [3.257, 0.894, 10.784], [7.611, 7.159, 13.482], [9.412, 3.452, 10.154], [5.014, 4.557, 7.823], [6.72, 7.962, 12.427], [10.426, 5.354, 6.692], [1.465, 5.712, 6.24], [1.791, 4.494, 12.239], [1.977, 9.454, 9.542], [2.702, 5.34, 8.518], [0.868, 1.591, 10.356], [10.083, 3.88, 6.136], [9.812, 2.445, 12.498], [9.359, 0.531, 8.862], [7.016, 2.098, 6.013], [4.957, 0.007, 6.114], [5.346, 5.989, 5.564], [6.513, 0.741, 8.483], [1.21, 9.049, 8.146], [5.143, 7.518, 6.174], [9.977, 2.309, 6.482], [7.346, 7.804, 10.86], [0.125, 8.093, 13.363], [1.077, 4.684, 10.741], [9.336, 6.486, 6.197], [7.905, 10.429, 8.501], [1.1, 10.049, 11.851], [2.366, 6.455, 7.391], [0.948, 1.643, 6.147], [6.56, 9.562, 12.721], [5.411, 1.325, 9.595], [7.331, 5.355, 7.262], [1.776, 7.483, 11.791], [8.602, 1.874, 5.673], [3.786, 3.332, 9.699], [1.222, 7.476, 7.936], [6.362, 3.542, 5.613], [3.753, 7.246, 7.037], [2.174, 0.802, 6.827], [4.763, 5.797, 11.872], [5.979, 4.816, 6.542], [10.334, 9.829, 8.422], [5.356, 10.391, 7.712], [4.13, 4.898, 9.139], [1.809, 9.721, 6.799], [3.235, 5.296, 12.181], [3.79, 1.722, 9.468], [3.577, 0.885, 6.006], [9.049, 0.88, 10.409], [6.52, -0.632, 17.172], [0.52, 8.514, 11.806], [8.545, 7.534, 8.392], [7.903, 4.881, 22.668], [0.819, 3.699, 18.841], [2.651, 6.0, 22.964], [9.599, 3.738, 20.771], [8.335, 3.712, 18.548], [9.653, 0.749, 22.966], [9.662, 6.504, 20.784], [7.901, 7.407, 22.476], [6.122, 6.195, 20.812], [4.401, 3.416, 24.064], [4.393, 2.16, 22.481], [6.151, 7.373, 24.427], [2.651, 0.751, 22.966], [2.822, 8.615, 20.301], [6.153, 5.999, 22.959], [4.4, 8.666, 24.062], [2.654, 4.566, 24.494], [5.887, 8.437, 19.741], [2.635, 1.032, 20.838], [0.898, 7.407, 22.478], [7.718, 7.38, 20.316], [1.475, 2.739, 17.076], [4.351, 2.161, 20.216], [6.154, 4.565, 24.488], [0.899, 2.157, 22.483], [6.146, 0.909, 20.851], [6.396, -0.241, 19.128], [6.152, 0.749, 22.964], [9.652, 2.122, 24.436], [2.649, 7.373, 24.434], [6.151, 9.813, 24.491], [2.652, 9.815, 24.492], [4.401, -0.366, 22.672], [7.901, 2.157, 22.48], [2.31, 0.98, 16.275], [9.7, 5.023, 19.247], [7.888, 2.594, 20.361], [1.064, 2.288, 20.446], [1.382, 9.844, 17.35], [2.267, 4.608, 16.902], [9.813, -0.031, 17.067], [0.901, 8.662, 24.063], [7.902, 8.661, 24.061], [9.652, 9.812, 24.492], [3.909, 3.321, 18.528], [7.91, 1.179, 18.857], [0.988, 6.281, 18.771], [9.619, 0.026, 19.089], [3.933, 6.336, 18.574], [7.902, -0.368, 22.674], [2.629, 4.802, 19.1], [4.305, 7.372, 20.332], [9.651, 7.37, 24.43], [1.137, 7.588, 20.358], [0.525, 9.071, 19.125], [7.903, 3.415, 24.061], [0.691, 8.28, 16.384], [9.65, 4.564, 24.49], [10.462, 2.773, 15.956], [0.902, 3.414, 24.067], [2.612, 6.115, 20.832], [6.15, 2.124, 24.432], [2.677, 3.525, 20.674], [0.902, -0.37, 22.673], [0.904, 4.879, 22.674], [2.65, 2.124, 24.438], [9.654, 5.998, 22.961], [4.393, 7.409, 22.478], [9.758, 1.084, 20.806], [4.401, 4.883, 22.673], [6.086, 3.376, 20.224], [8.199, 6.402, 18.659], [8.616, 8.393, 15.758], [6.064, 4.874, 18.214], [0.432, 0.979, 14.131], [5.595, 0.613, 14.683], [2.32, 6.879, 16.655], [8.209, 4.497, 12.748], [8.273, 9.216, 19.743], [6.998, 1.817, 12.906], [8.089, 1.828, 16.412], [4.557, 2.403, 12.774], [0.953, 1.215, 18.616], [4.722, 0.797, 18.627], [4.536, 0.018, 16.536], [8.288, 0.087, 14.479], [2.484, 7.073, 14.508], [0.822, 5.45, 13.2], [3.17, 8.929, 17.11]]}, "run_times": ["melt and quench of 2 cells with the learned potential PET-MAD, 64 runs (161 atoms): 1,936 to 6,638 s each on 4 vCPUs (AMD EPYC, Intel Xeon).", "r²SCAN relaxation, 128 runs (161 atoms): 107 to 960 s each on 16 vCPUs (AMD EPYC, Intel Xeon).", "HSE06 single point, 4 runs (161 atoms): 423 to 945 s each on 16 vCPUs (AMD EPYC, Intel Xeon)."]}